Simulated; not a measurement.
{"material": "amorphous SiO₂/largely crystalline HfO₂ with an oxide layer of 75% Cs and 25% Mg", "family": "dipole layers between amorphous silica and largely crystalline hafnia", "design": {"dopant": "Cs", "codopant": "Mg", "share": 25}, "added_cations_1e14_per_cm2": {"Cs": 5.44, "Mg": 1.81}, "method": "Learned potentials made this structure. NEP89 quenched the two films, and PET-MAD relaxed them, and then, with every mass set to 25 u, melted the middle of the stack at 5000 K, held it at 3200 K for 4.5 ps, cooled it to 1400 K in 9 ps and then to 100 K, and relaxed it. r²SCAN at 500 eV (PAW, Γ point, dipole correction) then relaxed it for up to 12 steps, towards 0.12 eV/Å. Atoms tagged 0 stayed where the potentials put them, and those tagged 2 moved as one body. The undoped stacks' and crystalline oxides' values were calculated beforehand in the DFT code, with the same PAW files. A threshold shift is the vacuum step of a blank, which is the same stack with a layer of HfO₂, less this stack's.", "check_against_measurements": "This method missed its check: for six elements, differences between mean shifts were 0.32 V off, where 0.25 was allowed and predicting no change gives 0.44. That supports a large change's direction, and not its size. The other quantities are unchecked. No measured shift was compared for Cs.", "limits": "There is no silicon channel, gate metal or fixed charge, and the layer was put at the interface by hand. The potentials have no explicit long-range electrostatics. PET-MAD's energies favour large dipoles more than r²SCAN's do, so it probably exaggerates differences between layers. The slab's free faces can set its gap. The melt's height is fixed by an assumed volume for each oxide, which the added thickness mostly repeats.", "note": "This is one small glass. Its step scatters from glass to glass by 0.6 to 1.2 V, depending on the layer, so only the mean of many is a prediction. A state's shares are as the DFT code divides it among the atoms, and another division would give other shares.", "zero_of_the_shifts": "The blank only adds HfO₂ to HfO₂, which should shift nothing, yet its vacuum step lies 0.26 ± 0.05 V from that of the stack with no layer, for an unknown cause. So the zero of these shifts is unsure by about that much, and those from the blank were mostly more negative than the measured ones.", "threshold_shift_of_all_cells_V": {"mean": -1.752, "standard_error": 0.116, "cells": 122, "mean_from_the_stack_with_no_layer": -1.481}, "r2SCAN": {"vacuum_step_hafnia_less_silica_eV": -1.278, "slab_gap_eV": 4.348, "highest_filled_state_shares": {"O": 0.96, "Si": 0.0, "Hf": 0.04, "Cs": 0.0, "Mg": 0.0}, "lowest_empty_state_shares": {"O": 0.39, "Si": 0.0, "Hf": 0.61, "Cs": 0.0, "Mg": 0.0}, "threshold_shift_V": -0.579, "largest_force_left_eV_per_angstrom": 0.108, "dopants": {"Cs": {"effective_coordination_number": 5.13, "oxygen_bond_angstrom": 2.992, "share_of_its_oxygens_on_Si": 0.78, "share_of_its_oxygens_on_Hf": 0.39}, "Mg": {"effective_coordination_number": 3.4, "oxygen_bond_angstrom": 1.944, "share_of_its_oxygens_on_Si": 0.57, "share_of_its_oxygens_on_Hf": 0.43}}, "Si_O_Si_bridges": 42, "oxygens_on_one_Si": 12, "O_O_bonds": 0}, "structure_from_the_learned_potentials": {"cell_angstrom": [10.5, 10.5, 30.0], "elements": "O O Si O Si O O O O O Si Si O O O O O O O Si O O Si O O O O O Si O O O O Si O Si O Si O O Si O O O Si O O O Si O Si Si Si Si Si O O O O O O O O O Si Si Si Si O Si O Si Hf O O O Hf Hf O O O O O O Hf Hf O O O O O O O O O O O O O O O Hf Hf O O Hf Hf O O Hf Hf O O O Hf O O Hf Hf Hf O Hf O O O O O Hf O O Hf Hf O Hf O O O O Hf Hf O O Hf Hf Cs O Cs Cs O Cs Cs O Mg Mg Cs O O", "tags": "0001001101111000001110110011010100000101011001001011111111001111100000001122122121212221211112212222221121111222212211221121211222112111121211121111111111111", "positions_angstrom": [[3.497, 2.172, 6.333], [4.709, 10.22, 8.66], [0.591, 2.062, 8.695], [7.426, 2.579, 9.44], [2.102, 1.363, 6.343], [1.678, 7.81, 5.235], [0.694, 2.035, 10.293], [3.563, 3.543, 11.729], [9.574, 1.588, 8.351], [8.563, 0.465, 10.607], [7.068, 4.117, 9.843], [9.645, 5.309, 11.454], [5.933, 4.32, 11.038], [1.025, 2.388, 5.678], [9.637, 4.157, 6.426], [4.038, 8.484, 5.887], [7.383, 0.137, 8.302], [5.687, 0.768, 6.493], [4.964, 8.213, 10.628], [4.52, 4.84, 11.695], [10.294, 6.261, 10.324], [10.448, 8.305, 8.968], [4.609, 1.008, 9.618], [8.405, 4.592, 10.628], [1.365, 6.654, 7.616], [8.922, 6.267, 8.047], [8.094, 7.797, 10.113], [2.38, 7.852, 9.87], [2.509, 8.99, 5.993], [8.971, 9.874, 13.033], [2.26, 10.498, 5.468], [3.284, 1.21, 10.529], [4.19, 7.248, 8.264], [8.236, 1.189, 9.17], [9.948, 6.637, 5.7], [6.011, 10.142, 7.634], [7.526, 5.428, 6.006], [3.948, 7.319, 9.873], [5.747, 3.474, 6.408], [5.999, 9.556, 12.684], [4.978, 2.168, 6.947], [9.281, 6.064, 12.788], [0.272, 4.138, 11.851], [4.911, 2.234, 8.591], [9.001, 5.64, 6.555], [4.591, 5.337, 13.29], [5.216, 6.1, 6.368], [1.629, 1.094, 7.892], [0.478, 2.549, 11.804], [0.963, 3.523, 8.055], [4.261, 5.112, 14.955], [9.317, 7.17, 9.345], [5.814, 0.577, 12.344], [3.281, 1.995, 11.969], [6.518, 0.056, 17.429], [3.849, 5.883, 10.678], [2.968, 4.121, 15.211], [1.785, 1.929, 12.601], [6.573, 4.87, 8.461], [2.074, 9.091, 7.546], [7.186, 1.379, 12.735], [5.779, 0.793, 10.715], [9.702, 1.879, 12.53], [4.429, 1.298, 12.915], [8.613, 0.676, 12.249], [6.244, 4.941, 6.854], [4.938, 7.596, 6.896], [1.471, 7.997, 8.541], [6.199, 8.6, 7.168], [1.042, 6.544, 6.017], [1.518, 5.007, 5.733], [0.704, 3.779, 6.453], [9.859, 9.611, 20.61], [4.538, 5.126, 21.051], [6.356, 6.587, 22.95], [9.856, 4.064, 22.76], [2.73, 8.984, 20.457], [8.105, 5.471, 23.242], [8.101, 9.35, 24.696], [8.12, 0.28, 21.093], [6.356, 4.062, 22.758], [7.114, 10.1, 18.912], [2.855, 6.586, 22.951], [8.519, 8.13, 20.612], [4.605, 5.472, 23.242], [1.104, 0.224, 23.228], [8.108, 6.912, 24.762], [10.009, 10.484, 18.846], [9.854, 1.343, 22.942], [6.07, 7.314, 20.101], [8.163, 5.529, 21.138], [9.769, 2.564, 19.237], [0.532, 4.123, 16.9], [4.603, 9.351, 24.699], [4.605, 6.911, 24.765], [1.676, 1.733, 17.39], [6.352, 9.315, 22.746], [4.603, 4.098, 24.711], [9.855, 6.589, 22.94], [4.603, 1.656, 24.756], [9.855, 9.318, 22.744], [6.356, 8.061, 24.332], [2.449, 3.522, 17.07], [1.065, 5.375, 21.067], [2.855, 9.312, 22.746], [9.86, 6.523, 20.583], [6.361, 5.366, 20.222], [5.848, 1.869, 20.077], [7.113, 1.65, 17.55], [1.104, 5.472, 23.241], [9.855, 8.059, 24.327], [1.106, 4.098, 24.713], [1.104, 1.655, 24.758], [9.635, 5.99, 18.739], [2.855, 8.061, 24.333], [2.854, 1.338, 22.94], [4.632, 10.024, 20.806], [6.544, 9.085, 20.612], [9.855, 2.805, 24.34], [6.354, 2.804, 24.338], [8.083, 4.13, 16.613], [0.976, 1.303, 19.207], [8.104, 4.097, 24.714], [7.445, 3.759, 19.183], [2.853, 4.062, 22.757], [3.358, 7.66, 19.287], [5.632, 5.359, 18.307], [4.603, 0.222, 23.226], [1.1, 6.91, 24.762], [6.354, 1.339, 22.944], [4.206, 1.253, 19.164], [9.422, 4.194, 18.026], [8.104, 1.656, 24.76], [2.736, 4.466, 20.481], [1.022, 0.24, 21.099], [2.748, 4.929, 18.515], [0.739, 8.107, 20.522], [1.103, 9.35, 24.698], [6.225, 3.707, 17.352], [8.104, 0.225, 23.227], [2.595, 2.538, 19.968], [2.584, 10.442, 19.114], [7.728, 1.679, 19.554], [2.855, 2.804, 24.336], [7.324, 7.678, 14.394], [4.921, 0.099, 17.688], [0.781, 8.809, 11.957], [7.662, 3.932, 13.764], [4.366, 2.765, 17.737], [9.637, 0.693, 15.757], [3.936, 9.586, 15.23], [6.989, 9.825, 16.14], [6.709, 8.741, 10.965], [3.99, 6.435, 17.927], [0.721, 6.094, 14.848], [3.991, 6.463, 15.818], [5.545, 4.328, 15.561]]}, "structure_after_r2SCAN": {"cell_angstrom": [10.5, 10.5, 30.0], "elements": "O O Si O Si O O O O O Si Si O O O O O O O Si O O Si O O O O O Si O O O O Si O Si O Si O O Si O O O Si O O O Si O Si Si Si Si Si O O O O O O O O O Si Si Si Si O Si O Si Hf O O O Hf Hf O O O O O O Hf Hf O O O O O O O O O O O O O O O Hf Hf O O Hf Hf O O Hf Hf O O O Hf O O Hf Hf Hf O Hf O O O O O Hf O O Hf Hf O Hf O O O O Hf Hf O O Hf Hf Cs O Cs Cs O Cs Cs O Mg Mg Cs O O", "tags": "0001001101111000001110110011010100000101011001001011111111001111100000001122122121212221211112212222221121111222212211221121211222112111121211121111111111111", "positions_angstrom": [[3.497, 2.172, 6.333], [4.709, 10.22, 8.66], [0.591, 2.062, 8.695], [7.442, 2.584, 9.435], [2.102, 1.363, 6.343], [1.678, 7.81, 5.235], [0.734, 2.002, 10.282], [3.642, 3.503, 11.735], [9.574, 1.588, 8.351], [8.584, 0.456, 10.586], [7.114, 4.125, 9.822], [9.738, 5.286, 11.409], [5.975, 4.34, 10.989], [1.025, 2.388, 5.678], [9.637, 4.157, 6.426], [4.038, 8.484, 5.887], [7.383, 0.137, 8.302], [5.687, 0.768, 6.493], [4.971, 8.11, 10.66], [4.545, 4.829, 11.607], [10.367, 6.217, 10.256], [10.448, 8.305, 8.968], [4.625, 1.007, 9.62], [8.458, 4.595, 10.607], [1.365, 6.654, 7.616], [8.922, 6.267, 8.047], [8.133, 7.726, 10.155], [2.385, 7.857, 9.866], [2.509, 8.99, 5.993], [9.065, 9.837, 12.985], [2.26, 10.498, 5.468], [3.307, 1.187, 10.536], [4.19, 7.248, 8.264], [8.236, 1.189, 9.17], [9.948, 6.637, 5.7], [6.011, 10.142, 7.634], [7.526, 5.428, 6.006], [3.931, 7.278, 9.86], [5.747, 3.474, 6.408], [6.044, 9.517, 12.647], [4.978, 2.168, 6.947], [9.426, 6.067, 12.742], [0.338, 4.101, 11.807], [4.911, 2.234, 8.591], [9.001, 5.64, 6.555], [4.658, 5.424, 13.145], [5.216, 6.1, 6.368], [1.629, 1.094, 7.892], [0.531, 2.513, 11.79], [0.963, 3.523, 8.055], [4.361, 5.159, 14.782], [9.35, 7.147, 9.344], [5.867, 0.544, 12.322], [3.333, 1.964, 11.976], [6.709, 0.076, 17.144], [3.806, 5.796, 10.562], [3.089, 4.144, 15.006], [1.833, 1.915, 12.604], [6.573, 4.87, 8.461], [2.074, 9.091, 7.546], [7.244, 1.322, 12.73], [5.806, 0.81, 10.705], [9.743, 1.856, 12.501], [4.478, 1.248, 12.912], [8.668, 0.635, 12.218], [6.244, 4.941, 6.854], [4.938, 7.596, 6.896], [1.471, 7.997, 8.541], [6.199, 8.6, 7.168], [1.042, 6.544, 6.017], [1.518, 5.007, 5.733], [0.704, 3.779, 6.453], [10.057, 9.603, 20.308], [4.728, 5.13, 20.765], [6.56, 6.576, 22.655], [10.06, 4.052, 22.465], [2.919, 8.982, 20.198], [8.31, 5.46, 22.947], [8.305, 9.339, 24.401], [8.322, 0.268, 20.8], [6.56, 4.051, 22.463], [7.311, 10.107, 18.622], [3.059, 6.575, 22.657], [8.718, 8.127, 20.318], [4.809, 5.461, 22.947], [1.308, 0.213, 22.933], [8.313, 6.9, 24.467], [10.249, 10.416, 18.525], [10.059, 1.332, 22.647], [6.285, 7.312, 19.823], [8.377, 5.528, 20.845], [9.928, 2.5, 18.962], [0.705, 4.034, 16.753], [4.807, 9.34, 24.405], [4.809, 6.9, 24.47], [1.91, 1.67, 17.1], [6.556, 9.303, 22.452], [4.808, 4.086, 24.416], [10.06, 6.578, 22.645], [4.807, 1.644, 24.462], [10.06, 9.306, 22.45], [6.56, 8.05, 24.038], [2.642, 3.49, 16.848], [1.263, 5.367, 20.777], [3.059, 9.301, 22.451], [10.068, 6.522, 20.294], [6.555, 5.364, 19.96], [6.026, 1.87, 19.811], [7.295, 1.663, 17.275], [1.308, 5.46, 22.946], [10.06, 8.048, 24.032], [1.31, 4.087, 24.418], [1.309, 1.644, 24.464], [9.851, 5.994, 18.45], [3.059, 8.049, 24.038], [3.058, 1.327, 22.646], [4.83, 10.03, 20.526], [6.746, 9.082, 20.32], [10.059, 2.794, 24.045], [6.559, 2.793, 24.044], [8.258, 4.155, 16.366], [1.166, 1.272, 18.904], [8.308, 4.086, 24.42], [7.63, 3.752, 18.929], [3.057, 4.051, 22.462], [3.565, 7.644, 19.074], [5.827, 5.361, 18.064], [4.807, 0.211, 22.931], [1.304, 6.899, 24.467], [6.559, 1.328, 22.649], [4.393, 1.232, 18.895], [9.56, 4.175, 17.811], [8.309, 1.644, 24.466], [2.93, 4.446, 20.218], [1.205, 0.252, 20.808], [2.947, 4.922, 18.265], [0.94, 8.108, 20.24], [1.308, 9.339, 24.404], [6.395, 3.716, 17.1], [8.309, 0.214, 22.932], [2.767, 2.533, 19.659], [2.78, 10.412, 18.84], [7.902, 1.669, 19.286], [3.059, 2.793, 24.041], [7.453, 7.58, 14.376], [5.113, 0.108, 17.407], [0.789, 8.593, 12.052], [7.717, 3.932, 13.568], [4.562, 2.761, 17.487], [9.81, 0.817, 15.537], [4.013, 9.473, 15.064], [7.185, 9.843, 15.864], [6.719, 8.624, 10.997], [4.176, 6.426, 17.716], [0.776, 6.187, 14.959], [4.085, 6.495, 15.653], [5.663, 4.386, 15.361]]}, "run_times": ["melt and quench of 2 cells with the learned potential PET-MAD, 64 runs (157 atoms): 2,923 to 5,324 s each on 4 vCPUs (AMD EPYC, Intel Xeon).", "r²SCAN relaxation, 126 runs (157 atoms): 111 to 1,093 s each on 16 vCPUs (AMD EPYC, Intel Xeon).", "HSE06 single point, 4 runs (157 atoms): 379 to 848 s each on 16 vCPUs (AMD EPYC, Intel Xeon)."]}